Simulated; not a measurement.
{"material": "bilayer NbNi₂Te₃", "family": "van der Waals bilayers", "design": {"layer": "NbNi2Te3"}, "joint": "bilayer NbNi₂Te₃", "method": "Two layers in vacuum, at 0 K, with their atoms and lattice relaxed in r²SCAN+rVV10 (PAW, 500 eV, and 700 eV for the lattice). They are also pressed up to 1.2 Å closer and relaxed again, and the lower minimum is kept. Stiffnesses are those between the layers' centres of mass, with each plane of atoms free to move as a whole, and that for shear is the mean of two directions. The parted layers keep the joint's lattice. Where a crystal has two unlike gaps that alternate, only one is calculated. Band gaps are found on a k-mesh, where any spin–orbit shift is r²SCAN's, and any shift to HSE06 is interpolated from a mesh that may be coarser. Energies and forces have no spin–orbit coupling or dipole correction. No other stacking, magnetic order or charge-density wave is sought.", "check_against_measurements": {"summary": "Against the shear modes of few-layer graphene, hBN and 18 stacks of chalcogenides, measured by Raman scattering or pump and probe, the mean shear stiffness was 38% off in a change between two of them, and it met the check's bar only without Bi₂Te₃ (Zhao et al., 2014), which had been set aside beforehand. It was too low in every case, and by 26 to 62% in the tellurides, among them MnBi₂Te₄ (Bartram et al., 2022), the only magnet or ternary, and one crystal's softer direction was threefold off (Froehlicher et al., 2017). Against breathing modes the normal stiffness was too low in 17 of 20 crystals, and most of its error is from Bi₂Te₃ and MnBi₂Te₄, whose measurements others contradict. The gap was 0.15 Å wider on average than 26 bulk crystals' (Crystallography Open Database), or 0.08 Å without the four whose outermost atoms are pnictogens. The work of separation missed its bar, and at 0.19 J/m² off in a change did no better than predicting none.", "properties": {"shear stiffness": {"bar": "met", "least_change_taken_as_resolved": "40%"}, "normal stiffness": {"bar": "missed, with an error in a change of 76% on all 20 crystals, against a bar of 28%, and 104% for predicting no change", "least_change_taken_as_resolved": "80%"}, "gap between the layers": {"bar": "missed, with an error in a change of 0.33 Å, against a bar of 0.15, and 0.64 for predicting no change", "least_change_taken_as_resolved": "0.35 Å"}}, "failed": {"work of separation": "an error in a change of 0.19 J/m², against a bar of 0.10 and 0.19 for predicting no change"}}, "start": "The layers began as they lie in a library's structure of the crystal, which a learned potential had relaxed. The library doesn't list that structure as measured. Their gap began at 3.31 Å. Once relaxed, they were pressed 1.2 Å closer and relaxed again, which led to the same energy, within 0.002 J/m².", "spins": "The spins began parallel. The cell's moment is 0.00 μB.", "k_mesh": [15, 5], "values": {"normal_stiffness_GPa_per_nm": 55.3, "breathing_mode_per_cm": 25.0, "breathing_mode_share_of_rigid_motion": 1.0, "shear_stiffness_GPa_per_nm": 14.6, "shear_modes_per_cm": [12.8, 12.9], "gap_between_outermost_nuclei_angstrom": 3.117, "nearest_atoms": "Te–Te", "nearest_distance_angstrom": 3.88, "work_of_separation_J_per_m2": 0.356, "rigid_pull_angstrom_and_J_per_m2": [[-0.3595, 0.0522], [-0.1795, 0.011], [0.0005, 0.0], [0.1805, 0.0081], [0.3605, 0.0276], [0.5405, 0.0532], [0.7205, 0.0813], [0.9005, 0.1095], [1.0805, 0.1364]], "one_layer_as_it_lies_in_the_joint": {"method": "r²SCAN+rVV10 without spin–orbit coupling", "band_gap_eV": 0}, "bilayer": {"method": "r²SCAN+rVV10 without spin–orbit coupling", "band_gap_eV": 0}}, "structure_before_relaxing": {"lattice_angstrom": [[3.7339, 0.0, 0.0], [0.0, 10.7332, 0.0], [0.0, 0.0, 25.92]], "symbols": ["Nb", "Te", "Te", "Ni", "Ni", "Te", "Te", "Ni", "Nb", "Ni", "Te", "Te", "Nb", "Te", "Te", "Ni", "Ni", "Te", "Te", "Ni", "Nb", "Ni", "Te", "Te"], "positions_angstrom": [[2.8, 4.73, 9.481], [0.933, 6.069, 11.307], [2.8, 2.53, 11.08], [0.933, 6.543, 8.622], [0.933, 2.529, 9.351], [0.933, 4.246, 7.442], [2.8, 7.791, 7.435], [2.8, 7.317, 10.119], [0.933, 9.13, 9.26], [2.8, 0.598, 9.39], [0.933, 0.597, 7.662], [2.8, 9.615, 11.299], [2.8, 1.603, 16.66], [0.933, 2.942, 18.485], [2.8, 10.136, 18.258], [0.933, 3.416, 15.801], [0.933, 10.135, 16.53], [0.933, 1.118, 14.621], [2.8, 4.664, 14.613], [2.8, 4.19, 17.298], [0.933, 6.003, 16.439], [2.8, 8.204, 16.569], [0.933, 8.203, 14.84], [2.8, 6.488, 18.478]], "layer": [0, 0, 0, 0, 0, 0, 0, 0, 0, 0, 0, 0, 1, 1, 1, 1, 1, 1, 1, 1, 1, 1, 1, 1]}, "structure": {"lattice_angstrom": [[3.7011, 0.0, 0.0], [0.0, 10.6723, 0.0], [0.0, 0.0, 25.92]], "symbols": ["Nb", "Te", "Te", "Ni", "Ni", "Te", "Te", "Ni", "Nb", "Ni", "Te", "Te", "Nb", "Te", "Te", "Ni", "Ni", "Te", "Te", "Ni", "Nb", "Ni", "Te", "Te"], "positions_angstrom": [[2.776, 4.717, 9.583], [0.925, 6.027, 11.401], [2.776, 2.505, 11.158], [0.925, 6.505, 8.755], [0.925, 2.519, 9.466], [0.925, 4.22, 7.571], [2.776, 7.727, 7.557], [2.776, 7.269, 10.226], [0.925, 9.05, 9.377], [2.776, 0.573, 9.492], [0.925, 0.585, 7.797], [2.776, 9.555, 11.392], [2.776, 1.622, 16.542], [0.925, 2.945, 18.363], [2.776, 10.087, 18.122], [0.925, 3.403, 15.694], [0.925, 10.099, 16.427], [0.925, 1.117, 14.527], [2.776, 4.645, 14.518], [2.776, 4.168, 17.164], [0.925, 5.955, 16.337], [2.776, 8.153, 16.453], [0.925, 8.167, 14.761], [2.776, 6.452, 18.348]], "layer": [0, 0, 0, 0, 0, 0, 0, 0, 0, 0, 0, 0, 1, 1, 1, 1, 1, 1, 1, 1, 1, 1, 1, 1]}, "run_times": ["r²SCAN+rVV10 relaxation of the lattice in the DFT code, 2 runs (24 atoms): 554 to 1,716 s each on 16 vCPUs (AMD EPYC).", "r²SCAN+rVV10 relaxation, 3 runs (12 to 24 atoms): 76 to 295 s each on 16 vCPUs (AMD EPYC).", "r²SCAN+rVV10 single points, 78 runs (24 atoms): 67 to 950 s each on 16 vCPUs (AMD EPYC, Intel Xeon).", "r²SCAN+rVV10 band edges, 2 runs (12 to 24 atoms): 223 to 768 s each on 16 vCPUs (AMD EPYC, Intel Xeon)."]}